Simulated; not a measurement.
{"formula": "Pb2HgO2Cl2", "space_group": "C2/m", "property": "band gap under pressure", "method": {"name": "r²SCAN+rVV10, from cells of slightly less and more volume with the shape and atoms relaxed, at 0 K", "program": "dft", "known_error": "In our tests of r²SCAN on nine mostly stiff crystals without moments, the gap's dE/d ln V was on average 1.0 eV from the measured one and its dE/dP 7 meV per GPa, though a soft crystal's error per GPa can be many times that."}, "notes": ["Its molecules, chains or layers are only weakly bound to one another, so the modulus, and any slope per GPa, is rough.", "The slopes leave out spin–orbit coupling, which can change them.", "The remaining notes are on the crystal's structure and ground state.", "The gap in r²SCAN+rVV10 is typically 20 to 30% too narrow, by our tests.", "With spin–orbit coupling a gap in r²SCAN+rVV10 is usually too narrow, so it needn't be nearer the real one than the gap without."], "structure": {"cell": {"a": 11.723, "b": 3.907, "c": 7.841, "beta": 123.06}, "sites": [["Pb", "4i", 0.18, 0, 0.753], ["Hg", "2a", 0, 0, 0], ["O", "4i", 0.1933, 0, 0.0653], ["Cl", "4i", 0.4314, 0, 0.662]], "relaxed_in": "r²SCAN+rVV10", "starting_structure": "a calculated one from the Materials Project"}, "values": {"gap_slope_with_pressure_meV_per_GPa": -122, "gap_slope_with_log_volume_eV": 4.81, "least_direct_gap_slope_with_log_volume_eV": 4.76, "hydrostatic_bulk_modulus_GPa": 39.3}, "ground_state": {"method": "r²SCAN+rVV10", "program": "dft", "energy_above_hull_meV_per_atom": 0, "band_gap_eV": 2.59, "band_gap_with_spin_orbit_eV": 2.39, "magnetic_order": "none"}, "notes_on_the_results": {"notes": ["With 2% less and more volume (steps of 0.02 in ln V), and the shape and atoms relaxed, the pressure changes by +0.86 and −0.71 GPa, which is a bulk modulus of 39.3 GPa. Each 1% of volume changes a by 0.30%, b by 0.17% and c by 0.57%, and the angles too.", "The r²SCAN+rVV10 gap changes by −95 meV when squeezed and by +97 meV when stretched, so dE/d ln V is 4.81 eV and dE/dP is −122.3 meV per GPa.", "The least direct gap changes by −92 meV when squeezed and by +99 meV when stretched, so its dE/d ln V is 4.76 eV and its dE/dP is −121.1 meV per GPa."]}, "run_times": {"this_property": ["r²SCAN+rVV10 relaxation in a fixed cell, 9 runs (7 atoms, 288 k-points): from 9 s (1 step) to 42 s (5 steps) on 16 vCPUs (AMD EPYC), summing to 2.8 min.", "r²SCAN+rVV10 single point with band energies, 3 runs (7 atoms, 60 k-points, bands at 75 k-points): 11 to 12 s each on 4 vCPUs (AMD EPYC), summing to 35 s.", "Together these used 47 vCPU-minutes."]}}